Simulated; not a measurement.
{"formula": "VMnCAs", "space_group": "P-3m1", "property": "Bader charges", "method": {"name": "r²SCAN, with Bader's analysis of the density", "program": "our DFT code", "known_error": "In our tests on over 100 crystals, our DFT code's and VASP's mean charges of an element differed by 0.01 e in the median, and by about 0.3 e at most, in perchlorates, where our DFT code's match a calculation with all the electrons."}, "notes": ["Sites are numbered by element in the order of the structure's list, and are given only where an element's atoms differ by 0.05 e or more.", "A Bader charge is not an oxidation state: in a salt it's usually smaller, and in an alloy it also counts how the atoms share the space.", "Our own script averages the atoms' charges, and gives any maximum of the density on a bond between two like atoms of a non-metal or metalloid to those atoms.", "Electrons between the atoms, as in an electride, count as an atom's unless the density has a maximum there.", "The remaining notes are on the crystal's structure and ground state.", "r²SCAN can give a metal moments that are too large, or that the real one lacks, and can choose the wrong order."], "caution": "The crystal's structure or ground state is in some doubt; see the notes after the results.", "values": {"mean_charges_e": {"V": 1.35, "Mn": 1.06, "C": -1.61, "As": -0.8}, "charges_of_unlike_sites_e": {"C1": -1.77, "C2": -1.44}, "mean_basin_volumes_Å3": {"V": 8.7, "Mn": 9.1, "C": 11.1, "As": 18.4}}, "structure": {"cell": {"a": 3.105, "c": 11.349}, "sites": [["V", "2d", "1/3", "2/3", 0.0921], ["Mn", "2d", "1/3", "2/3", 0.4076], ["C", "1a", 0, 0, 0], ["C", "1b", 0, 0, 0.5], ["As", "2d", "1/3", "2/3", 0.7506]], "relaxed_in": "r²SCAN", "starting_structure": "a calculated one from the Open Quantum Materials Database"}, "ground_state": {"method": "r²SCAN", "program": "our DFT code", "energy_above_hull_meV_per_atom": 192, "magnetic_order": "antiferromagnetic"}, "notes_on_the_results": {"notes": ["The remaining notes are on the crystal's structure and ground state.", "In its magnetic order, a distortion shifts atoms by up to 0.01 Å, which is averaged out in the structure that is given."]}, "run_times": {"this_property": ["Our DFT code, r²SCAN single point with Bader charges (16 atoms, 576 k-points, spin-polarised): 65 s on 16 vCPUs (AMD EPYC)."]}}